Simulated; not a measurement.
{"material": "Sb on GaP(001)", "family": "semiconductors under one contact", "design": {"semiconductor": "GaP", "face": "(001)", "contact": "Sb"}, "name": "Sb on GaP(001)", "semiconductor": "GaP", "semiconductor_face": "(001)", "contact": "Sb", "contact_structure": "arsenic type", "contact_space_group": "R-3m", "spin": "none, so any magnetic order is left out", "terminating_element": null, "segregated_element": null, "method": "Periodic cells of alternating semiconductor and contact, each with two interfaces and its own orientation of the contact, which takes the strain. The learned potential PET-MAD chose each cell's endings and arrangement. Our DFT code then relaxed all but the semiconductor's middle in r²SCAN (PAW, 480 eV). A barrier joins r²SCAN's Fermi level to the bulk's HSE06 band edges through the electrostatic potential in that middle, with spin–orbit coupling in the valence edge. It and the interface energy are means of the cell's two interfaces. The interface energy is against the bulk semiconductor and the strained contact, whose strain energy is the learned potential's, at the chemical potentials given, which are in the middle of any range that is left free, and against the pure element for any added atoms. That with no reservoir has each cell at the potentials that favour it least, of those that the two crystals allow. A relaxation has settled once its forces are under 0.12 eV/Å and the next step promises under 0.03 eV, or once they are under 0.35 eV/Å and two steps have gained under 0.03 eV.", "check_against_measurements": {"summary": "The calculated electron barriers were compared with 84 published values, for cleanly laid metals and a few silicides on 16 semiconductors, and their difference between two semiconductors under one contact was 0.42 eV off (root mean square), or 0.38 eV without two partly finished cases. Diamond, SiC, GaN and ZnO were then set aside, as their barriers had been 0.6 to 1.2 eV off in separate checks of changing the contact, and on the other eleven it was 0.30 eV off, against 0.58 eV for predicting none, with barriers that were 0.16 eV too low on average, and nearly 0.4 eV on ZnS, ZnTe and CdTe. The difference between two contacts on one III–V crystal was worse than predicting none, and so was that between two nitrides or other such compounds on Si or Ge. On Ge, counting a later comparison, six of the seven contacts that were calculated under 0.35 eV measure 0.49 to 0.60. The ordered alloys, InAs, GaSb, AlSb, AlP, BP, BAs, BeTe, CdSe, the polar faces of CdS, compound contacts on any of these but Si and Ge, hole barriers, interface energies and the effect of changing the face are unchecked.", "properties": {"electron barrier": {"bar": "missed, with an error in a change of 0.42 eV, against a bar of 0.40 and 1.50 for predicting no change, once two partly finished cases are counted", "least_change_taken_as_resolved": "0.45 eV"}}, "failed": {"a barrier's change between two contacts on one III–V crystal": "an error in a change of 0.22 eV, against a bar of 0.40 and 0.17 for predicting no change", "a barrier's change between two nitrides or other such compounds on Si or Ge": "an error in a change of 0.36 eV, against a bar of 0.40 and 0.26 for predicting no change"}}, "notes": ["every interface is clean and at 0 K; the search lets the outer 3 to 4 Å of each crystal mix, which for a reactive metal can take up most or all of the contact, as that may be only 11 Å thick", "the search is short and can miss the lowest arrangement, and the barriers have no image lowering or band bending", "the k-mesh is shifted to leave out the zone's centre, so states at a band's very edge aren't sampled; a negative barrier means that the Fermi level lies in the band, and its size is rough", "VASP supplied the band edges' small steps from the k-mesh to the true extrema, and the spin–orbit shift"], "electron_barrier_eV": 1.35, "hole_barrier_eV": 0.89, "hse06_band_gap_eV": 2.23, "interface_energy_J_per_m2": 0.76, "interface_energy_with_no_reservoir_J_per_m2": 0.96, "values_are": "means over the cells", "cells_without_a_result": 0, "barrier_standard_error_eV": 0.16, "barrier_standard_error_is": "from the difference between a cell's two interfaces", "chemical_potentials_against_the_elements_eV": {"Ga": -0.53, "P": -0.53, "Sb": 0.0}, "cells": [{"contact_face": "(10-11)", "contact_strains_percent": [0.9, -2.6], "area_angstrom2": 104.0, "formula": "Ga62P56Sb54", "electron_barrier_eV": 1.38, "hole_barrier_eV": 0.85, "interface_energy_J_per_m2": 0.73, "k_mesh": [4, 2, 1], "largest_force_eV_per_angstrom": 0.114, "relaxation_settled": true, "thickest_mixed_layer_angstrom": 0.0, "contact_atoms": 54, "contact_atoms_over_3.6_angstrom_from_the_semiconductors": 41, "structure_from_the_learned_potential": {"lattice_angstrom": [[3.854, 7.707, 0.0], [-11.561, 3.854, 0.0], [1.715, -0.759, 39.707]], "species": ["Sb", "Sb", "Sb", "Sb", "Sb", "Sb", "Sb", "Sb", "Sb", "Sb", "Sb", "Sb", "Ga", "Ga", "Ga", "Ga", "Ga", "Ga", "P", "P", "P", "P", "P", "P", "P", "Ga", "Ga", "Ga", "Ga", "Ga", "Ga", "Ga", "P", "P", "P", "P", "P", "P", "P", "Ga", "Ga", "Ga", "Ga", "Ga", "Ga", "Ga", "P", "P", "P", "P", "P", "P", "P", "Ga", "Ga", "Ga", "Ga", "Ga", "Ga", "Ga", "P", "P", "P", "P", "P", "P", "P", "Ga", "Ga", "Ga", "Ga", "Ga", "Ga", "Ga", "P", "P", "P", "P", "P", "P", "P", "Ga", "Ga", "Ga", "Ga", "Ga", "Ga", "Ga", "P", "P", "P", "P", "P", "P", "P", "Ga", "Ga", "Ga", "Ga", "Ga", "Ga", "Ga", "P", "P", "P", "P", "P", "P", "P", "Ga", "Ga", "Ga", "Ga", "Ga", "Ga", "Ga", "P", "P", "P", "P", "P", "P", "P", "Ga", "Ga", "Ga", "Ga", "Ga", "Ga", "Ga", "Sb", "Sb", "Sb", "Sb", "Sb", "Sb", "Sb", "Sb", "Sb", "Sb", "Sb", "Sb", "Sb", "Sb", "Sb", "Sb", "Sb", "Sb", "Sb", "Sb", "Sb", "Sb", "Sb", "Sb", "Sb", "Sb", "Sb", "Sb", "Sb", "Sb", "Sb", "Sb", "Sb", "Sb", "Sb", "Sb", "Sb", "Sb", "Sb", "Sb", "Sb", "Sb"], "cartesian_positions_angstrom": [[-4.085, 1.985, -15.334], [-2.337, 5.796, -15.161], [-6.764, 5.729, -15.175], [0.289, 1.927, -15.357], [1.951, 5.85, -15.065], [-5.026, 9.718, -15.056], [-0.096, 4.247, -13.811], [-2.118, 8.009, -13.359], [2.047, 8.085, -13.301], [-9.093, 4.239, -13.266], [-6.363, 7.813, -13.248], [-4.459, 3.81, -11.91], [-0.046, 7.646, -11.708], [-4.118, 7.664, -11.67], [-11.318, 3.825, -11.67], [-7.221, 3.819, -11.44], [0.799, 3.836, -11.406], [-8.28, 7.714, -11.389], [-3.926, 1.882, -10.275], [-3.948, 5.754, -10.257], [0.077, 1.904, -10.264], [0.047, 5.782, -10.258], [-3.872, 9.558, -10.219], [-7.687, 9.679, -10.201], [-7.676, 5.77, -10.147], [-1.905, 1.97, -8.945], [-1.919, 5.734, -8.938], [-1.963, 9.557, -8.837], [-5.778, 9.637, -8.833], [1.941, 5.881, -8.836], [-9.621, 5.731, -8.806], [-5.797, 5.806, -8.779], [-1.93, 3.851, -7.531], [1.934, 3.882, -7.522], [-5.784, 3.817, -7.503], [-1.929, 7.64, -7.506], [1.919, 7.784, -7.498], [-5.77, 7.725, -7.452], [-9.633, 3.834, -7.45], [-0.007, 0.007, -6.121], [0.011, 3.858, -6.149], [-7.697, 3.85, -6.118], [-7.721, 7.713, -6.127], [-0.002, 7.708, -6.132], [-3.855, 3.849, -6.141], [-3.843, 7.706, -6.118], [0.0, 1.927, -4.769], [0.0, 5.781, -4.769], [-7.708, 5.781, -4.769], [-7.708, 9.634, -4.769], [-3.854, 1.927, -4.769], [-3.854, 5.781, -4.769], [-3.854, 9.634, -4.769], [-5.781, 9.634, -3.406], [-9.634, 5.781, -3.406], [-1.927, 9.634, -3.406], [-5.781, 5.781, -3.406], [1.927, 5.781, -3.406], [-1.927, 1.927, -3.406], [-1.927, 5.781, -3.406], [-9.634, 3.854, -2.044], [1.927, 3.854, -2.044], [-5.781, 3.854, -2.044], [-5.781, 7.708, -2.044], [1.927, 7.708, -2.044], [-1.927, 3.854, -2.044], [-1.927, 7.708, -2.044], [-3.854, 7.708, -0.681], [-7.708, 3.854, -0.681], [0.0, 7.708, -0.681], [-3.854, 3.854, -0.681], [-7.708, 7.708, -0.681], [3.854, 7.708, -0.681], [0.0, 3.854, -0.681], [-3.854, 9.634, 0.681], [-7.708, 5.781, 0.681], [-3.854, 1.927, 0.681], [-3.854, 5.781, 0.681], [-7.708, 9.634, 0.681], [0.0, 1.927, 0.681], [0.0, 5.781, 0.681], [-1.927, 5.781, 2.044], [-1.927, 9.634, 2.044], [1.927, 5.781, 2.044], [-1.927, 1.927, 2.044], [-5.781, 5.781, 2.044], [-5.781, 9.634, 2.044], [-9.634, 5.781, 2.044], [-1.927, 7.708, 3.406], [-5.781, 3.854, 3.406], [1.927, 7.708, 3.406], [-1.927, 3.854, 3.406], [-5.781, 7.708, 3.406], [-9.634, 3.854, 3.406], [1.927, 3.854, 3.406], [0.0, 3.854, 4.769], [0.0, 7.708, 4.769], [-7.708, 7.708, 4.769], [3.854, 7.708, 4.769], [-3.854, 3.854, 4.769], [-3.854, 7.708, 4.769], [-7.708, 3.854, 4.769], [-0.001, 5.785, 6.149], [-3.849, 1.93, 6.119], [-7.706, 9.642, 6.148], [-0.003, 1.915, 6.111], [-3.86, 5.778, 6.141], [-3.846, 9.642, 6.145], [-7.722, 5.768, 6.126], [-9.656, 5.737, 7.469], [-1.92, 1.915, 7.461], [-5.802, 5.76, 7.48], [-5.774, 9.656, 7.507], [-5.754, 1.936, 7.491], [1.929, 5.794, 7.517], [-1.935, 5.796, 7.51], [-9.636, 7.649, 8.824], [-5.807, 7.691, 8.828], [-1.881, 3.821, 8.842], [-1.955, 7.743, 8.873], [1.902, 7.75, 8.887], [-5.732, 3.852, 8.892], [-9.598, 3.865, 8.924], [-7.718, 7.739, 10.194], [0.038, 4.001, 10.212], [-0.003, 0.07, 10.248], [-3.766, 3.974, 10.229], [-3.925, 7.796, 10.232], [-0.046, 7.723, 10.273], [-7.614, 3.844, 10.315], [-8.55, 9.646, 11.764], [-3.048, 5.913, 11.842], [0.061, 1.995, 12.027], [-4.692, 9.669, 11.916], [-4.262, 2.019, 11.987], [-7.197, 5.836, 12.025], [0.079, 5.818, 12.1], [-2.179, 1.3, 13.788], [-4.907, 5.107, 13.8], [-9.334, 5.077, 13.797], [-2.739, 8.907, 13.784], [-7.206, 8.83, 14.079], [-6.888, 3.409, 15.634], [-0.461, 7.367, 15.731], [-7.477, 11.156, 15.714], [-4.809, 7.351, 15.649], [-2.385, 3.603, 15.555], [-9.326, 7.407, 15.559], [-0.313, 2.538, 17.371], [-5.297, 10.26, 17.378], [-4.567, 2.397, 17.138], [1.676, 6.375, 17.387], [-7.233, 6.369, 17.286], [-2.751, 6.378, 17.446], [-2.873, 8.65, 19.23], [-0.216, 4.749, 19.19], [-7.315, 8.551, 19.192], [-4.821, 4.728, 19.204], [-2.158, 0.926, 19.167], [-9.319, 4.843, 19.279], [3.812, 7.599, 20.856], [-5.086, 7.559, 20.86], [-0.774, 7.647, 20.929], [1.938, 3.809, 20.864], [-7.222, 3.803, 21.035], [-2.773, 3.804, 20.986], [-2.828, 6.069, 22.763], [-0.128, 2.132, 22.628], [-7.189, 6.052, 22.862], [-4.568, 2.153, 22.724], [1.58, 6.236, 22.943], [-5.292, 9.836, 22.735]]}, "structure_relaxed_in_r2scan": {"lattice_angstrom": [[3.854, 7.707, 0.0], [-11.561, 3.854, 0.0], [1.756, -0.729, 39.712]], "species": ["Sb", "Sb", "Sb", "Sb", "Sb", "Sb", "Sb", "Sb", "Sb", "Sb", "Sb", "Sb", "Ga", "Ga", "Ga", "Ga", "Ga", "Ga", "P", "P", "P", "P", "P", "P", "P", "Ga", "Ga", "Ga", "Ga", "Ga", "Ga", "Ga", "P", "P", "P", "P", "P", "P", "P", "Ga", "Ga", "Ga", "Ga", "Ga", "Ga", "Ga", "P", "P", "P", "P", "P", "P", "P", "Ga", "Ga", "Ga", "Ga", "Ga", "Ga", "Ga", "P", "P", "P", "P", "P", "P", "P", "Ga", "Ga", "Ga", "Ga", "Ga", "Ga", "Ga", "P", "P", "P", "P", "P", "P", "P", "Ga", "Ga", "Ga", "Ga", "Ga", "Ga", "Ga", "P", "P", "P", "P", "P", "P", "P", "Ga", "Ga", "Ga", "Ga", "Ga", "Ga", "Ga", "P", "P", "P", "P", "P", "P", "P", "Ga", "Ga", "Ga", "Ga", "Ga", "Ga", "Ga", "P", "P", "P", "P", "P", "P", "P", "Ga", "Ga", "Ga", "Ga", "Ga", "Ga", "Ga", "Sb", "Sb", "Sb", "Sb", "Sb", "Sb", "Sb", "Sb", "Sb", "Sb", "Sb", "Sb", "Sb", "Sb", "Sb", "Sb", "Sb", "Sb", "Sb", "Sb", "Sb", "Sb", "Sb", "Sb", "Sb", "Sb", "Sb", "Sb", "Sb", "Sb", "Sb", "Sb", "Sb", "Sb", "Sb", "Sb", "Sb", "Sb", "Sb", "Sb", "Sb", "Sb"], "cartesian_positions_angstrom": [[-4.194, 1.956, -15.301], [-2.434, 5.745, -15.146], [-6.728, 5.703, -15.214], [0.289, 1.89, -15.35], [1.951, 5.812, -15.054], [-5.062, 9.731, -15.07], [-0.122, 4.232, -13.813], [-2.082, 7.98, -13.392], [2.074, 8.057, -13.312], [-9.123, 4.234, -13.245], [-6.377, 7.805, -13.266], [-4.432, 3.842, -11.875], [-0.032, 7.664, -11.696], [-4.134, 7.708, -11.683], [-11.305, 3.819, -11.659], [-7.215, 3.835, -11.446], [0.806, 3.832, -11.413], [-8.273, 7.71, -11.37], [-3.926, 1.893, -10.272], [-3.932, 5.79, -10.271], [0.075, 1.9, -10.263], [0.057, 5.786, -10.263], [-3.871, 9.579, -10.222], [-7.681, 9.682, -10.192], [-7.672, 5.763, -10.137], [-1.904, 1.969, -8.956], [-1.912, 5.745, -8.95], [-1.957, 9.552, -8.843], [-5.776, 9.643, -8.834], [1.943, 5.886, -8.838], [-9.624, 5.728, -8.81], [-5.784, 5.816, -8.789], [-1.929, 3.856, -7.539], [1.935, 3.881, -7.526], [-5.778, 3.823, -7.51], [-1.93, 7.64, -7.504], [1.92, 7.789, -7.495], [-5.769, 7.73, -7.451], [-9.628, 3.834, -7.443], [-0.01, 0.007, -6.123], [0.01, 3.858, -6.156], [-7.689, 3.851, -6.121], [-7.723, 7.712, -6.131], [-0.003, 7.707, -6.135], [-3.852, 3.847, -6.147], [-3.843, 7.704, -6.12], [0.0, 1.927, -4.769], [0.0, 5.781, -4.769], [-7.708, 5.781, -4.769], [-7.708, 9.634, -4.769], [-3.854, 1.927, -4.769], [-3.854, 5.781, -4.769], [-3.854, 9.634, -4.769], [-5.781, 9.634, -3.406], [-9.634, 5.781, -3.406], [-1.927, 9.634, -3.406], [-5.781, 5.781, -3.406], [1.927, 5.781, -3.406], [-1.927, 1.927, -3.406], [-1.927, 5.781, -3.406], [-9.634, 3.854, -2.044], [1.927, 3.854, -2.044], [-5.781, 3.854, -2.044], [-5.781, 7.708, -2.044], [1.927, 7.708, -2.044], [-1.927, 3.854, -2.044], [-1.927, 7.708, -2.044], [-3.854, 7.708, -0.681], [-7.708, 3.854, -0.681], [0.0, 7.708, -0.681], [-3.854, 3.854, -0.681], [-7.708, 7.708, -0.681], [3.854, 7.708, -0.681], [0.0, 3.854, -0.681], [-3.854, 9.634, 0.681], [-7.708, 5.781, 0.681], [-3.854, 1.927, 0.681], [-3.854, 5.781, 0.681], [-7.708, 9.634, 0.681], [0.0, 1.927, 0.681], [0.0, 5.781, 0.681], [-1.927, 5.781, 2.044], [-1.927, 9.634, 2.044], [1.927, 5.781, 2.044], [-1.927, 1.927, 2.044], [-5.781, 5.781, 2.044], [-5.781, 9.634, 2.044], [-9.634, 5.781, 2.044], [-1.927, 7.708, 3.406], [-5.781, 3.854, 3.406], [1.927, 7.708, 3.406], [-1.927, 3.854, 3.406], [-5.781, 7.708, 3.406], [-9.634, 3.854, 3.406], [1.927, 3.854, 3.406], [0.0, 3.854, 4.769], [0.0, 7.708, 4.769], [-7.708, 7.708, 4.769], [3.854, 7.708, 4.769], [-3.854, 3.854, 4.769], [-3.854, 7.708, 4.769], [-7.708, 3.854, 4.769], [-0.002, 5.786, 6.149], [-3.849, 1.931, 6.12], [-7.701, 9.645, 6.148], [-0.004, 1.915, 6.113], [-3.862, 5.776, 6.143], [-3.841, 9.643, 6.14], [-7.72, 5.769, 6.125], [-9.654, 5.73, 7.472], [-1.922, 1.912, 7.468], [-5.806, 5.754, 7.494], [-5.765, 9.652, 7.51], [-5.755, 1.939, 7.498], [1.931, 5.795, 7.521], [-1.936, 5.798, 7.517], [-9.631, 7.645, 8.818], [-5.806, 7.693, 8.831], [-1.876, 3.819, 8.842], [-1.963, 7.745, 8.872], [1.9, 7.749, 8.889], [-5.732, 3.848, 8.905], [-9.59, 3.862, 8.925], [-7.722, 7.772, 10.191], [0.046, 4.001, 10.199], [0.001, 0.059, 10.245], [-3.752, 3.973, 10.237], [-3.928, 7.796, 10.243], [-0.052, 7.731, 10.27], [-7.621, 3.845, 10.34], [-8.583, 9.653, 11.763], [-3.04, 5.916, 11.845], [0.076, 1.992, 12.017], [-4.714, 9.668, 11.944], [-4.252, 2.025, 11.974], [-7.165, 5.859, 12.029], [0.053, 5.808, 12.071], [-2.168, 1.27, 13.769], [-4.944, 5.082, 13.812], [-9.327, 5.074, 13.751], [-2.747, 8.86, 13.801], [-7.231, 8.828, 14.087], [-6.845, 3.373, 15.641], [-0.46, 7.408, 15.738], [-7.518, 11.162, 15.734], [-4.787, 7.358, 15.602], [-2.307, 3.597, 15.496], [-9.355, 7.384, 15.549], [-0.303, 2.554, 17.352], [-5.38, 10.23, 17.446], [-4.533, 2.411, 17.154], [1.65, 6.388, 17.389], [-7.248, 6.357, 17.296], [-2.751, 6.343, 17.419], [-2.841, 8.66, 19.174], [-0.286, 4.754, 19.213], [-7.279, 8.563, 19.192], [-4.834, 4.758, 19.206], [-2.193, 0.951, 19.204], [-9.279, 4.842, 19.246], [3.789, 7.603, 20.847], [-5.071, 7.535, 20.866], [-0.744, 7.648, 20.87], [1.819, 3.825, 20.944], [-7.206, 3.752, 21.006], [-2.786, 3.827, 20.981], [-2.834, 6.121, 22.787], [-0.063, 2.141, 22.61], [-7.123, 6.027, 22.835], [-4.587, 2.129, 22.73], [1.575, 6.203, 22.958], [-5.297, 9.834, 22.72]]}}, {"contact_face": "(10-11)", "contact_strains_percent": [6.1, -0.7], "area_angstrom2": 74.3, "formula": "Ga45P40Sb36", "electron_barrier_eV": 1.54, "hole_barrier_eV": 0.69, "interface_energy_J_per_m2": 0.74, "k_mesh": [4, 4, 1], "largest_force_eV_per_angstrom": 0.06, "relaxation_settled": true, "thickest_mixed_layer_angstrom": 0.0, "contact_atoms": 36, "contact_atoms_over_3.6_angstrom_from_the_semiconductors": 27, "structure_from_the_learned_potential": {"lattice_angstrom": [[3.854, 7.707, 0.0], [-7.707, 3.854, 0.0], [-0.217, 4.746, 39.336]], "species": ["Sb", "Sb", "Sb", "Sb", "Sb", "Sb", "Sb", "Sb", "Ga", "Ga", "Ga", "Ga", "Ga", "P", "P", "P", "P", "P", "Ga", "Ga", "Ga", "Ga", "Ga", "P", "P", "P", "P", "P", "Ga", "Ga", "Ga", "Ga", "Ga", "P", "P", "P", "P", "P", "Ga", "Ga", "Ga", "Ga", "Ga", "P", "P", "P", "P", "P", "Ga", "Ga", "Ga", "Ga", "Ga", "P", "P", "P", "P", "P", "Ga", "Ga", "Ga", "Ga", "Ga", "P", "P", "P", "P", "P", "Ga", "Ga", "Ga", "Ga", "Ga", "P", "P", "P", "P", "P", "Ga", "Ga", "Ga", "Ga", "Ga", "P", "P", "P", "P", "P", "Ga", "Ga", "Ga", "Ga", "Ga", "Sb", "Sb", "Sb", "Sb", "Sb", "Sb", "Sb", "Sb", "Sb", "Sb", "Sb", "Sb", "Sb", "Sb", "Sb", "Sb", "Sb", "Sb", "Sb", "Sb", "Sb", "Sb", "Sb", "Sb", "Sb", "Sb", "Sb", "Sb"], "cartesian_positions_angstrom": [[-1.152, 4.391, -15.445], [-1.365, 8.902, -15.276], [-5.26, 6.046, -14.957], [1.894, 7.971, -13.456], [-1.961, 6.998, -13.278], [-5.888, 3.706, -13.419], [1.876, 4.517, -13.357], [-1.914, 3.119, -13.058], [-0.013, 7.687, -11.629], [-3.896, 7.794, -11.668], [3.776, 7.78, -11.581], [-4.008, 3.841, -11.61], [0.12, 3.813, -11.548], [-3.875, 5.808, -10.292], [-0.046, 9.619, -10.229], [-3.839, 9.672, -10.238], [0.008, 5.774, -10.222], [0.055, 1.929, -10.151], [-1.943, 5.786, -8.891], [-1.941, 1.938, -8.867], [1.935, 5.778, -8.86], [-1.937, 9.638, -8.834], [-5.731, 5.763, -8.818], [-1.937, 3.865, -7.51], [1.925, 7.712, -7.504], [-5.766, 7.709, -7.49], [-1.941, 7.698, -7.5], [-5.768, 3.844, -7.466], [-0.003, 7.706, -6.137], [-3.843, 3.853, -6.119], [-3.851, 7.708, -6.122], [-0.004, 0.004, -6.128], [-0.0, 3.855, -6.139], [-3.854, 1.927, -4.769], [-3.854, 5.781, -4.769], [-3.854, 9.634, -4.769], [0.0, 1.927, -4.769], [0.0, 5.781, -4.769], [1.927, 5.781, -3.406], [-1.927, 1.927, -3.406], [-1.927, 5.781, -3.406], [-1.927, 9.634, -3.406], [-5.781, 5.781, -3.406], [1.927, 7.708, -2.044], [-1.927, 3.854, -2.044], [-1.927, 7.708, -2.044], [-5.781, 3.854, -2.044], [1.927, 3.854, -2.044], [-3.854, 7.708, -0.681], [0.0, 0.0, -0.681], [0.0, 3.854, -0.681], [0.0, 7.708, -0.681], [-3.854, 3.854, -0.681], [-3.854, 9.634, 0.681], [0.0, 1.927, 0.681], [0.0, 5.781, 0.681], [0.0, 9.634, 0.681], [-3.854, 5.781, 0.681], [-1.927, 5.781, 2.044], [-1.927, 9.634, 2.044], [-5.781, 5.781, 2.044], [1.927, 5.781, 2.044], [-1.927, 1.927, 2.044], [-1.927, 7.708, 3.406], [-5.781, 3.854, 3.406], [1.927, 3.854, 3.406], [1.927, 7.708, 3.406], [-1.927, 3.854, 3.406], [0.0, 3.854, 4.769], [0.0, 7.708, 4.769], [-3.854, 3.854, 4.769], [-3.854, 7.708, 4.769], [-3.854, 11.561, 4.769], [0.039, 5.781, 6.111], [0.002, 9.627, 6.151], [-3.856, 5.78, 6.158], [-3.852, 9.639, 6.134], [-0.046, 1.927, 6.104], [-5.863, 5.777, 7.458], [-1.857, 5.792, 7.469], [-1.933, 9.628, 7.5], [1.942, 5.776, 7.51], [-1.925, 1.925, 7.529], [-5.776, 7.681, 8.853], [-5.8, 3.866, 8.856], [-1.891, 3.88, 8.858], [-1.903, 7.71, 8.873], [1.945, 7.688, 8.92], [-3.847, 6.989, 10.082], [-3.843, 4.491, 10.089], [0.043, 3.941, 10.257], [-3.831, 11.277, 10.277], [0.029, 7.884, 10.287], [-3.924, 8.998, 11.833], [-4.02, 2.476, 11.78], [0.042, 1.804, 11.933], [-0.525, 5.922, 11.956], [-1.919, 3.079, 13.596], [1.752, 6.029, 13.635], [-5.46, 5.372, 13.74], [-1.845, 8.673, 13.809], [1.115, 3.744, 15.298], [1.08, 8.906, 15.603], [-2.716, 6.27, 15.553], [-2.768, 10.99, 15.429], [-0.405, 6.275, 17.293], [-4.286, 3.165, 17.127], [-4.353, 8.062, 17.092], [-0.515, 1.606, 17.374], [-1.44, 4.074, 18.963], [-1.37, 8.64, 18.84], [-5.246, 6.1, 19.017], [2.583, 7.129, 19.105], [-2.963, 6.304, 20.782], [-2.738, 11.156, 20.883], [0.838, 3.97, 20.715], [0.882, 8.87, 20.696], [-3.694, 4.124, 22.515], [-3.766, 8.848, 22.36], [-0.102, 1.79, 22.419], [-0.067, 6.882, 22.586]]}, "structure_relaxed_in_r2scan": {"lattice_angstrom": [[3.854, 7.707, 0.0], [-7.707, 3.854, 0.0], [-0.21, 4.762, 39.396]], "species": ["Sb", "Sb", "Sb", "Sb", "Sb", "Sb", "Sb", "Sb", "Ga", "Ga", "Ga", "Ga", "Ga", "P", "P", "P", "P", "P", "Ga", "Ga", "Ga", "Ga", "Ga", "P", "P", "P", "P", "P", "Ga", "Ga", "Ga", "Ga", "Ga", "P", "P", "P", "P", "P", "Ga", "Ga", "Ga", "Ga", "Ga", "P", "P", "P", "P", "P", "Ga", "Ga", "Ga", "Ga", "Ga", "P", "P", "P", "P", "P", "Ga", "Ga", "Ga", "Ga", "Ga", "P", "P", "P", "P", "P", "Ga", "Ga", "Ga", "Ga", "Ga", "P", "P", "P", "P", "P", "Ga", "Ga", "Ga", "Ga", "Ga", "P", "P", "P", "P", "P", "Ga", "Ga", "Ga", "Ga", "Ga", "Sb", "Sb", "Sb", "Sb", "Sb", "Sb", "Sb", "Sb", "Sb", "Sb", "Sb", "Sb", "Sb", "Sb", "Sb", "Sb", "Sb", "Sb", "Sb", "Sb", "Sb", "Sb", "Sb", "Sb", "Sb", "Sb", "Sb", "Sb"], "cartesian_positions_angstrom": [[-1.152, 4.366, -15.483], [-1.332, 8.918, -15.304], [-5.229, 6.06, -14.924], [1.908, 7.954, -13.451], [-1.969, 6.994, -13.311], [-5.912, 3.716, -13.433], [1.881, 4.555, -13.343], [-1.906, 3.11, -13.072], [-0.02, 7.679, -11.628], [-3.896, 7.776, -11.66], [3.76, 7.765, -11.54], [-4.003, 3.844, -11.615], [0.117, 3.836, -11.546], [-3.877, 5.804, -10.288], [-0.049, 9.615, -10.243], [-3.838, 9.66, -10.229], [0.002, 5.781, -10.212], [0.049, 1.939, -10.157], [-1.948, 5.787, -8.89], [-1.948, 1.94, -8.876], [1.932, 5.777, -8.858], [-1.933, 9.638, -8.837], [-5.736, 5.76, -8.82], [-1.939, 3.864, -7.51], [1.924, 7.715, -7.507], [-5.768, 7.707, -7.489], [-1.941, 7.7, -7.499], [-5.768, 3.844, -7.467], [-0.004, 7.705, -6.139], [-3.844, 3.852, -6.12], [-3.853, 7.708, -6.123], [-0.006, 0.003, -6.132], [-0.003, 3.854, -6.142], [-3.854, 1.927, -4.769], [-3.854, 5.781, -4.769], [-3.854, 9.634, -4.769], [0.0, 1.927, -4.769], [0.0, 5.781, -4.769], [1.927, 5.781, -3.406], [-1.927, 1.927, -3.406], [-1.927, 5.781, -3.406], [-1.927, 9.634, -3.406], [-5.781, 5.781, -3.406], [1.927, 7.708, -2.044], [-1.927, 3.854, -2.044], [-1.927, 7.708, -2.044], [-5.781, 3.854, -2.044], [1.927, 3.854, -2.044], [-3.854, 7.708, -0.681], [0.0, 0.0, -0.681], [0.0, 3.854, -0.681], [0.0, 7.708, -0.681], [-3.854, 3.854, -0.681], [-3.854, 9.634, 0.681], [0.0, 1.927, 0.681], [0.0, 5.781, 0.681], [0.0, 9.634, 0.681], [-3.854, 5.781, 0.681], [-1.927, 5.781, 2.044], [-1.927, 9.634, 2.044], [-5.781, 5.781, 2.044], [1.927, 5.781, 2.044], [-1.927, 1.927, 2.044], [-1.927, 7.708, 3.406], [-5.781, 3.854, 3.406], [1.927, 3.854, 3.406], [1.927, 7.708, 3.406], [-1.927, 3.854, 3.406], [0.0, 3.854, 4.769], [0.0, 7.708, 4.769], [-3.854, 3.854, 4.769], [-3.854, 7.708, 4.769], [-3.854, 11.561, 4.769], [0.04, 5.783, 6.106], [-0.0, 9.627, 6.15], [-3.859, 5.78, 6.161], [-3.857, 9.641, 6.132], [-0.049, 1.928, 6.099], [-5.872, 5.78, 7.459], [-1.855, 5.794, 7.467], [-1.939, 9.63, 7.5], [1.936, 5.777, 7.51], [-1.926, 1.924, 7.526], [-5.788, 7.686, 8.85], [-5.806, 3.869, 8.849], [-1.892, 3.878, 8.845], [-1.907, 7.713, 8.865], [1.937, 7.689, 8.913], [-3.855, 6.99, 10.075], [-3.841, 4.482, 10.076], [0.024, 3.944, 10.251], [-3.836, 11.298, 10.268], [0.016, 7.882, 10.278], [-3.893, 9.009, 11.821], [-4.029, 2.478, 11.766], [0.046, 1.816, 11.939], [-0.518, 5.933, 11.961], [-1.932, 3.06, 13.58], [1.78, 5.996, 13.607], [-5.437, 5.329, 13.722], [-1.851, 8.673, 13.841], [1.147, 3.728, 15.272], [1.117, 8.874, 15.592], [-2.737, 6.31, 15.573], [-2.776, 10.99, 15.416], [-0.405, 6.209, 17.28], [-4.289, 3.071, 17.118], [-4.384, 8.051, 17.12], [-0.523, 1.648, 17.418], [-1.481, 4.081, 18.974], [-1.348, 8.583, 18.86], [-5.228, 6.057, 19.03], [2.602, 7.193, 19.153], [-2.97, 6.321, 20.824], [-2.74, 11.15, 20.915], [0.837, 3.942, 20.668], [0.867, 8.856, 20.757], [-3.671, 4.135, 22.583], [-3.793, 8.857, 22.412], [-0.057, 1.824, 22.44], [-0.024, 6.866, 22.685]]}}, {"contact_face": "(0001)", "contact_strains_percent": [2.5, 1.5], "area_angstrom2": 118.8, "formula": "Ga64P64Sb58", "electron_barrier_eV": 1.0, "hole_barrier_eV": 1.24, "interface_energy_J_per_m2": 0.75, "rough_electron_barriers_at_the_semiconductors_upper_and_lower_faces_from_the_field_in_its_middle_eV": [1.63, 0.37], "k_mesh": [4, 2, 1], "largest_force_eV_per_angstrom": 0.085, "relaxation_settled": true, "thickest_mixed_layer_angstrom": 0.0, "contact_atoms": 58, "contact_atoms_over_3.6_angstrom_from_the_semiconductors": 42, "structure_from_the_learned_potential": {"lattice_angstrom": [[-7.707, 0.0, 0.0], [-3.854, -15.415, 0.0], [-2.416, -6.905, 38.9]], "species": ["Sb", "Sb", "Sb", "Sb", "Sb", "Sb", "Sb", "Sb", "Sb", "Sb", "Sb", "Sb", "Sb", "Sb", "Sb", "P", "P", "P", "P", "P", "P", "P", "P", "Ga", "Ga", "Ga", "Ga", "Ga", "Ga", "Ga", "Ga", "P", "P", "P", "P", "P", "P", "P", "P", "Ga", "Ga", "Ga", "Ga", "Ga", "Ga", "Ga", "Ga", "P", "P", "P", "P", "P", "P", "P", "P", "Ga", "Ga", "Ga", "Ga", "Ga", "Ga", "Ga", "Ga", "P", "P", "P", "P", "P", "P", "P", "P", "Ga", "Ga", "Ga", "Ga", "Ga", "Ga", "Ga", "Ga", "P", "P", "P", "P", "P", "P", "P", "P", "Ga", "Ga", "Ga", "Ga", "Ga", "Ga", "Ga", "Ga", "P", "P", "P", "P", "P", "P", "P", "P", "Ga", "Ga", "Ga", "Ga", "Ga", "Ga", "Ga", "Ga", "P", "P", "P", "P", "P", "P", "P", "P", "Ga", "Ga", "Ga", "Ga", "Ga", "Ga", "Ga", "Ga", "P", "P", "P", "P", "P", "P", "P", "P", "Ga", "Ga", "Ga", "Ga", "Ga", "Ga", "Ga", "Ga", "Sb", "Sb", "Sb", "Sb", "Sb", "Sb", "Sb", "Sb", "Sb", "Sb", "Sb", "Sb", "Sb", "Sb", "Sb", "Sb", "Sb", "Sb", "Sb", "Sb", "Sb", "Sb", "Sb", "Sb", "Sb", "Sb", "Sb", "Sb", "Sb", "Sb", "Sb", "Sb", "Sb", "Sb", "Sb", "Sb", "Sb", "Sb", "Sb", "Sb", "Sb", "Sb", "Sb"], "cartesian_positions_angstrom": [[-5.774, -12.958, -14.934], [-1.915, -6.263, -14.927], [-1.921, -1.904, -14.912], [-5.783, -4.112, -14.921], [-9.643, -15.111, -14.922], [-9.623, -10.68, -14.903], [-5.767, -8.544, -14.907], [-8.162, -3.86, -11.962], [-3.41, -3.868, -11.949], [-4.303, -15.406, -11.963], [-7.259, -15.411, -11.944], [-4.29, -11.534, -11.921], [-7.265, -11.538, -11.928], [-3.416, -7.738, -11.927], [-8.148, -7.739, -11.923], [-7.796, -1.927, -10.238], [-7.786, -5.789, -10.228], [-3.931, -13.483, -10.226], [-3.777, -1.932, -10.224], [-7.631, -13.478, -10.219], [-3.778, -5.796, -10.221], [-3.853, -9.635, -10.182], [-7.707, -9.639, -10.182], [-5.788, -1.928, -8.908], [-9.636, -13.491, -8.891], [-5.784, -5.779, -8.892], [-5.78, -9.564, -8.8], [-9.633, -9.705, -8.799], [-5.778, -13.474, -8.761], [-1.927, -1.926, -8.764], [-1.925, -5.794, -8.763], [-5.782, -0.009, -7.551], [-5.782, -3.847, -7.552], [-5.78, -11.521, -7.488], [-5.78, -7.656, -7.483], [-9.633, -7.748, -7.488], [-9.634, -11.614, -7.482], [-5.78, -15.409, -7.46], [-1.927, -3.86, -7.461], [-3.866, 0.001, -6.11], [-7.703, -11.562, -6.102], [-7.71, -7.705, -6.102], [0.013, 0.001, -6.109], [-3.856, -11.562, -6.102], [-3.849, -7.704, -6.102], [-3.867, -3.853, -6.111], [-7.695, -3.853, -6.11], [-7.708, -13.488, -4.769], [-7.708, -9.634, -4.769], [-7.708, -5.781, -4.769], [-3.854, -13.488, -4.769], [-3.854, -9.634, -4.769], [-3.854, -5.781, -4.769], [-3.854, -1.927, -4.769], [-7.708, -1.927, -4.769], [-1.927, -1.927, -3.406], [-5.781, -13.488, -3.406], [-5.781, -9.634, -3.406], [-5.781, -1.927, -3.406], [-9.634, -13.488, -3.406], [-9.634, -9.634, -3.406], [-1.927, -5.781, -3.406], [-5.781, -5.781, -3.406], [-1.927, 0.0, -2.044], [-5.781, -11.561, -2.044], [-5.781, -7.708, -2.044], [-5.781, 0.0, -2.044], [-9.634, -11.561, -2.044], [-1.927, -7.708, -2.044], [-1.927, -3.854, -2.044], [-5.781, -3.854, -2.044], [-7.708, -3.854, -0.681], [-3.854, -15.415, -0.681], [-3.854, -11.561, -0.681], [-3.854, -3.854, -0.681], [-7.708, -15.415, -0.681], [-7.708, -11.561, -0.681], [-7.708, -7.708, -0.681], [-3.854, -7.708, -0.681], [-7.708, -1.927, 0.681], [-3.854, -13.488, 0.681], [-3.854, -9.634, 0.681], [-3.854, -1.927, 0.681], [-7.708, -13.488, 0.681], [-7.708, -9.634, 0.681], [-7.708, -5.781, 0.681], [-3.854, -5.781, 0.681], [-5.781, -5.781, 2.044], [-5.781, -1.927, 2.044], [-9.634, -13.488, 2.044], [-1.927, -5.781, 2.044], [-1.927, -1.927, 2.044], [-5.781, -13.488, 2.044], [-5.781, -9.634, 2.044], [-9.634, -9.634, 2.044], [-5.781, -3.854, 3.406], [-5.781, 0.0, 3.406], [-9.634, -11.561, 3.406], [-1.927, -3.854, 3.406], [-1.927, 0.0, 3.406], [-5.781, -11.561, 3.406], [-5.781, -7.708, 3.406], [-9.634, -7.708, 3.406], [-3.854, -7.708, 4.769], [-3.854, -3.854, 4.769], [-7.708, -15.415, 4.769], [-7.708, -7.708, 4.769], [-7.708, -3.854, 4.769], [-3.854, -15.415, 4.769], [-3.854, -11.561, 4.769], [-7.708, -11.561, 4.769], [-3.868, -5.779, 6.126], [-3.889, -1.926, 6.139], [-7.743, -13.489, 6.138], [-7.701, -5.779, 6.122], [-7.668, -1.926, 6.129], [-3.814, -13.49, 6.129], [-3.847, -9.637, 6.122], [-7.721, -9.637, 6.125], [-5.772, -13.48, 7.417], [-1.918, -1.933, 7.419], [-5.782, -9.58, 7.465], [-1.928, -5.833, 7.466], [-9.64, -9.698, 7.509], [-5.787, -5.716, 7.51], [-9.638, -13.499, 7.59], [-5.784, -1.917, 7.592], [-1.912, -3.87, 8.746], [-5.768, -11.545, 8.744], [-5.759, -15.414, 8.748], [-9.651, -7.778, 8.838], [-5.799, -7.638, 8.84], [-9.647, -11.57, 8.991], [-5.793, -3.848, 8.993], [-5.789, -0.0, 9.016], [-3.871, -7.677, 10.209], [-7.727, -7.74, 10.211], [-7.592, -11.566, 10.21], [-3.737, -3.847, 10.211], [-3.724, 0.002, 10.222], [-3.973, -11.531, 10.265], [-7.826, -3.885, 10.27], [-3.974, -15.417, 10.29], [-3.388, -5.779, 12.021], [-7.245, -9.644, 12.024], [-3.366, -1.933, 12.033], [-7.223, -13.485, 12.035], [-8.202, -5.858, 12.056], [-4.35, -9.562, 12.056], [-0.488, -1.96, 12.095], [-4.345, -13.459, 12.091], [-5.595, -6.595, 14.854], [-9.453, -8.813, 14.86], [-5.584, -2.183, 14.906], [-9.435, -13.226, 14.91], [-5.617, -15.412, 14.986], [-5.601, -11.047, 14.962], [-1.752, -4.358, 14.967], [-3.056, -2.176, 16.457], [-10.742, -15.412, 16.4], [-6.904, -13.224, 16.455], [-3.042, -6.605, 16.364], [-6.872, -4.401, 16.375], [-3.017, -11.006, 16.378], [-6.893, -8.797, 16.359], [-8.169, -15.419, 18.76], [-4.32, -13.216, 18.747], [-8.175, -11.007, 18.727], [-4.329, -4.417, 18.734], [-8.171, -2.2, 18.748], [-4.332, -8.814, 18.716], [-8.178, -6.601, 18.709], [-1.76, -4.414, 20.201], [-5.619, -2.205, 20.221], [-5.609, -15.421, 20.227], [-9.471, -8.799, 20.181], [-5.627, -6.612, 20.192], [-9.467, -13.196, 20.216], [-5.617, -11.01, 20.202], [-3.025, -2.198, 22.509], [-10.733, -15.425, 22.511], [-6.91, -13.211, 22.516], [-3.024, -6.622, 22.488], [-6.916, -4.41, 22.512], [-3.021, -11.0, 22.49], [-6.92, -8.809, 22.511]]}, "structure_relaxed_in_r2scan": {"lattice_angstrom": [[-7.707, 0.0, 0.0], [-3.854, -15.415, 0.0], [-2.397, -6.903, 38.892]], "species": ["Sb", "Sb", "Sb", "Sb", "Sb", "Sb", "Sb", "Sb", "Sb", "Sb", "Sb", "Sb", "Sb", "Sb", "Sb", "P", "P", "P", "P", "P", "P", "P", "P", "Ga", "Ga", "Ga", "Ga", "Ga", "Ga", "Ga", "Ga", "P", "P", "P", "P", "P", "P", "P", "P", "Ga", "Ga", "Ga", "Ga", "Ga", "Ga", "Ga", "Ga", "P", "P", "P", "P", "P", "P", "P", "P", "Ga", "Ga", "Ga", "Ga", "Ga", "Ga", "Ga", "Ga", "P", "P", "P", "P", "P", "P", "P", "P", "Ga", "Ga", "Ga", "Ga", "Ga", "Ga", "Ga", "Ga", "P", "P", "P", "P", "P", "P", "P", "P", "Ga", "Ga", "Ga", "Ga", "Ga", "Ga", "Ga", "Ga", "P", "P", "P", "P", "P", "P", "P", "P", "Ga", "Ga", "Ga", "Ga", "Ga", "Ga", "Ga", "Ga", "P", "P", "P", "P", "P", "P", "P", "P", "Ga", "Ga", "Ga", "Ga", "Ga", "Ga", "Ga", "Ga", "P", "P", "P", "P", "P", "P", "P", "P", "Ga", "Ga", "Ga", "Ga", "Ga", "Ga", "Ga", "Ga", "Sb", "Sb", "Sb", "Sb", "Sb", "Sb", "Sb", "Sb", "Sb", "Sb", "Sb", "Sb", "Sb", "Sb", "Sb", "Sb", "Sb", "Sb", "Sb", "Sb", "Sb", "Sb", "Sb", "Sb", "Sb", "Sb", "Sb", "Sb", "Sb", "Sb", "Sb", "Sb", "Sb", "Sb", "Sb", "Sb", "Sb", "Sb", "Sb", "Sb", "Sb", "Sb", "Sb"], "cartesian_positions_angstrom": [[-5.766, -12.95, -14.934], [-1.906, -6.268, -14.925], [-1.912, -1.902, -14.92], [-5.798, -4.114, -14.931], [-9.653, -15.102, -14.932], [-9.632, -10.66, -14.886], [-5.774, -8.558, -14.893], [-8.189, -3.842, -11.987], [-3.371, -3.849, -11.98], [-4.338, -15.421, -11.992], [-7.225, -15.425, -11.982], [-4.302, -11.574, -11.957], [-7.238, -11.583, -11.955], [-3.39, -7.699, -11.95], [-8.156, -7.701, -11.951], [-7.784, -1.925, -10.248], [-7.782, -5.77, -10.244], [-3.926, -13.498, -10.242], [-3.792, -1.928, -10.246], [-7.641, -13.502, -10.241], [-3.787, -5.772, -10.243], [-3.842, -9.637, -10.236], [-7.698, -9.638, -10.238], [-5.788, -1.928, -8.909], [-9.637, -13.496, -8.901], [-5.785, -5.774, -8.902], [-5.774, -9.564, -8.854], [-9.625, -9.704, -8.851], [-5.782, -13.479, -8.792], [-1.932, -1.926, -8.797], [-1.929, -5.789, -8.793], [-5.784, -0.008, -7.541], [-5.784, -3.847, -7.541], [-5.778, -11.518, -7.502], [-5.779, -7.665, -7.494], [-9.632, -7.75, -7.501], [-9.632, -11.605, -7.493], [-5.782, -15.411, -7.458], [-1.929, -3.857, -7.459], [-3.87, -0.0, -6.127], [-7.701, -11.561, -6.125], [-7.711, -7.707, -6.125], [0.012, -0.001, -6.126], [-3.857, -11.562, -6.125], [-3.848, -7.708, -6.125], [-3.87, -3.854, -6.127], [-7.696, -3.854, -6.126], [-7.708, -13.488, -4.769], [-7.708, -9.634, -4.769], [-7.708, -5.781, -4.769], [-3.854, -13.488, -4.769], [-3.854, -9.634, -4.769], [-3.854, -5.781, -4.769], [-3.854, -1.927, -4.769], [-7.708, -1.927, -4.769], [-1.927, -1.927, -3.406], [-5.781, -13.488, -3.406], [-5.781, -9.634, -3.406], [-5.781, -1.927, -3.406], [-9.634, -13.488, -3.406], [-9.634, -9.634, -3.406], [-1.927, -5.781, -3.406], [-5.781, -5.781, -3.406], [-1.927, 0.0, -2.044], [-5.781, -11.561, -2.044], [-5.781, -7.708, -2.044], [-5.781, 0.0, -2.044], [-9.634, -11.561, -2.044], [-1.927, -7.708, -2.044], [-1.927, -3.854, -2.044], [-5.781, -3.854, -2.044], [-7.708, -3.854, -0.681], [-3.854, -15.415, -0.681], [-3.854, -11.561, -0.681], [-3.854, -3.854, -0.681], [-7.708, -15.415, -0.681], [-7.708, -11.561, -0.681], [-7.708, -7.708, -0.681], [-3.854, -7.708, -0.681], [-7.708, -1.927, 0.681], [-3.854, -13.488, 0.681], [-3.854, -9.634, 0.681], [-3.854, -1.927, 0.681], [-7.708, -13.488, 0.681], [-7.708, -9.634, 0.681], [-7.708, -5.781, 0.681], [-3.854, -5.781, 0.681], [-5.781, -5.781, 2.044], [-5.781, -1.927, 2.044], [-9.634, -13.488, 2.044], [-1.927, -5.781, 2.044], [-1.927, -1.927, 2.044], [-5.781, -13.488, 2.044], [-5.781, -9.634, 2.044], [-9.634, -9.634, 2.044], [-5.781, -3.854, 3.406], [-5.781, 0.0, 3.406], [-9.634, -11.561, 3.406], [-1.927, -3.854, 3.406], [-1.927, 0.0, 3.406], [-5.781, -11.561, 3.406], [-5.781, -7.708, 3.406], [-9.634, -7.708, 3.406], [-3.854, -7.708, 4.769], [-3.854, -3.854, 4.769], [-7.708, -15.415, 4.769], [-7.708, -7.708, 4.769], [-7.708, -3.854, 4.769], [-3.854, -15.415, 4.769], [-3.854, -11.561, 4.769], [-7.708, -11.561, 4.769], [-3.863, -5.778, 6.127], [-3.884, -1.927, 6.134], [-7.735, -13.487, 6.132], [-7.702, -5.779, 6.118], [-7.67, -1.927, 6.12], [-3.814, -13.488, 6.123], [-3.849, -9.636, 6.123], [-7.718, -9.636, 6.122], [-5.768, -13.478, 7.428], [-1.914, -1.938, 7.428], [-5.785, -9.582, 7.48], [-1.923, -5.833, 7.48], [-9.638, -9.693, 7.512], [-5.789, -5.722, 7.511], [-9.633, -13.495, 7.581], [-5.787, -1.92, 7.581], [-1.908, -3.87, 8.755], [-5.766, -11.546, 8.754], [-5.751, -15.415, 8.742], [-9.641, -7.776, 8.848], [-5.804, -7.638, 8.846], [-9.631, -11.572, 8.981], [-5.801, -3.843, 8.979], [-5.784, -0.0, 8.992], [-3.87, -7.679, 10.193], [-7.723, -7.741, 10.236], [-7.592, -11.59, 10.223], [-3.755, -3.845, 10.187], [-3.729, -0.018, 10.192], [-3.95, -11.53, 10.246], [-7.82, -3.869, 10.281], [-3.956, -15.4, 10.267], [-3.399, -5.774, 12.014], [-7.212, -9.654, 12.017], [-3.341, -1.938, 12.028], [-7.206, -13.53, 12.027], [-8.243, -5.846, 12.038], [-4.351, -9.56, 12.036], [-0.492, -1.922, 12.067], [-4.359, -13.449, 12.068], [-5.62, -6.611, 14.897], [-9.467, -8.809, 14.892], [-5.611, -2.191, 14.948], [-9.462, -13.219, 14.949], [-5.633, -15.415, 14.987], [-5.621, -11.054, 14.971], [-1.759, -4.366, 14.963], [-3.07, -2.181, 16.482], [-10.762, -15.411, 16.441], [-6.922, -13.224, 16.485], [-3.052, -6.611, 16.392], [-6.891, -4.402, 16.419], [-3.032, -11.005, 16.421], [-6.911, -8.798, 16.397], [-8.166, -15.426, 18.745], [-4.326, -13.218, 18.752], [-8.183, -11.024, 18.731], [-4.33, -4.403, 18.738], [-8.169, -2.206, 18.745], [-4.336, -8.807, 18.726], [-8.174, -6.609, 18.72], [-1.748, -4.408, 20.207], [-5.608, -2.199, 20.229], [-5.603, -15.427, 20.228], [-9.464, -8.799, 20.198], [-5.617, -6.605, 20.203], [-9.456, -13.203, 20.224], [-5.612, -11.011, 20.204], [-3.011, -2.189, 22.497], [-10.719, -15.433, 22.5], [-6.917, -13.224, 22.518], [-3.014, -6.618, 22.469], [-6.921, -4.391, 22.514], [-3.014, -11.006, 22.47], [-6.924, -8.807, 22.502]]}}, {"contact_face": "(10-11)", "contact_strains_percent": [4.0, -2.8], "area_angstrom2": 89.1, "formula": "Ga60P54Sb40", "electron_barrier_eV": 1.46, "hole_barrier_eV": 0.77, "interface_energy_J_per_m2": 0.81, "k_mesh": [4, 2, 1], "largest_force_eV_per_angstrom": 0.086, "relaxation_settled": true, "thickest_mixed_layer_angstrom": 0.0, "contact_atoms": 40, "contact_atoms_over_3.6_angstrom_from_the_semiconductors": 29, "structure_from_the_learned_potential": {"lattice_angstrom": [[-7.707, 0.0, 0.0], [-3.854, -11.561, 0.0], [-2.904, -1.325, 40.64]], "species": ["Sb", "Sb", "Sb", "Sb", "Sb", "Sb", "Sb", "Sb", "Sb", "Sb", "Ga", "Ga", "Ga", "Ga", "Ga", "Ga", "P", "P", "P", "P", "P", "P", "Ga", "Ga", "Ga", "Ga", "Ga", "Ga", "P", "P", "P", "P", "P", "P", "Ga", "Ga", "Ga", "Ga", "Ga", "Ga", "P", "P", "P", "P", "P", "P", "Ga", "Ga", "Ga", "Ga", "Ga", "Ga", "P", "P", "P", "P", "P", "P", "Ga", "Ga", "Ga", "Ga", "Ga", "Ga", "P", "P", "P", "P", "P", "P", "Ga", "Ga", "Ga", "Ga", "Ga", "Ga", "P", "P", "P", "P", "P", "P", "Ga", "Ga", "Ga", "Ga", "Ga", "Ga", "P", "P", "P", "P", "P", "P", "Ga", "Ga", "Ga", "Ga", "Ga", "Ga", "P", "P", "P", "P", "P", "P", "Ga", "Ga", "Ga", "Ga", "Ga", "Ga", "P", "P", "P", "P", "P", "P", "Ga", "Ga", "Ga", "Ga", "Ga", "Ga", "Sb", "Sb", "Sb", "Sb", "Sb", "Sb", "Sb", "Sb", "Sb", "Sb", "Sb", "Sb", "Sb", "Sb", "Sb", "Sb", "Sb", "Sb", "Sb", "Sb", "Sb", "Sb", "Sb", "Sb", "Sb", "Sb", "Sb", "Sb", "Sb", "Sb"], "cartesian_positions_angstrom": [[-10.399, -8.232, -15.422], [-6.36, -5.765, -15.147], [-6.504, -1.221, -15.103], [-6.426, -10.349, -15.114], [-1.953, -3.981, -13.469], [-5.654, -8.027, -13.436], [-9.553, -10.808, -13.278], [-5.773, -3.613, -13.358], [-1.834, -0.768, -13.245], [-9.542, -6.888, -13.123], [-7.752, -3.849, -11.628], [-11.496, -11.501, -11.616], [-3.816, -0.103, -11.628], [-7.559, -7.756, -11.614], [-3.79, -3.889, -11.587], [-3.785, -7.691, -11.555], [-7.688, -1.913, -10.252], [-7.68, -9.682, -10.259], [-7.66, -5.79, -10.249], [-3.854, -9.615, -10.202], [-3.89, -1.972, -10.207], [-3.91, -5.777, -10.188], [-1.919, -1.918, -8.881], [-9.622, -5.79, -8.887], [-9.608, -9.645, -8.863], [-5.786, -9.613, -8.84], [-5.802, -1.952, -8.835], [-5.802, -5.758, -8.8], [-1.919, -3.857, -7.519], [-9.625, -7.71, -7.51], [-5.78, -11.56, -7.506], [-5.779, -0.006, -7.5], [-5.787, -7.701, -7.475], [-5.791, -3.848, -7.453], [-7.713, -7.706, -6.121], [-7.722, -3.852, -6.119], [-3.846, -7.708, -6.131], [-3.84, -3.852, -6.13], [-3.851, -0.0, -6.131], [-7.707, 0.002, -6.132], [-7.708, -5.781, -4.769], [-7.708, -1.927, -4.769], [-3.854, -5.781, -4.769], [-3.854, -1.927, -4.769], [-7.708, -9.634, -4.769], [-3.854, -9.634, -4.769], [-5.781, -9.634, -3.406], [-5.781, -5.781, -3.406], [-9.634, -9.634, -3.406], [-1.927, -5.781, -3.406], [-1.927, -1.927, -3.406], [-5.781, -1.927, -3.406], [-5.781, -7.708, -2.044], [-5.781, -3.854, -2.044], [-9.634, -7.708, -2.044], [-1.927, -3.854, -2.044], [-1.927, 0.0, -2.044], [-5.781, 0.0, -2.044], [-3.854, -11.561, -0.681], [-3.854, -7.708, -0.681], [-7.708, -11.561, -0.681], [-7.708, -7.708, -0.681], [-7.708, -3.854, -0.681], [-3.854, -3.854, -0.681], [-3.854, -9.634, 0.681], [-3.854, -5.781, 0.681], [-7.708, -9.634, 0.681], [-7.708, -5.781, 0.681], [-7.708, -1.927, 0.681], [-3.854, -1.927, 0.681], [-5.781, -1.927, 2.044], [-9.634, -9.634, 2.044], [-1.927, -1.927, 2.044], [-5.781, -9.634, 2.044], [-5.781, -5.781, 2.044], [-9.634, -5.781, 2.044], [-5.781, 0.0, 3.406], [-9.634, -7.708, 3.406], [-1.927, 0.0, 3.406], [-5.781, -7.708, 3.406], [-5.781, -3.854, 3.406], [-1.927, -3.854, 3.406], [-3.854, -3.854, 4.769], [-7.708, -11.561, 4.769], [-7.708, -3.854, 4.769], [-3.854, -11.561, 4.769], [-3.854, -7.708, 4.769], [-7.708, -7.708, 4.769], [-3.85, -1.915, 6.136], [-7.705, -9.65, 6.133], [-7.716, -1.913, 6.136], [-3.858, -9.648, 6.138], [-3.852, -5.782, 6.121], [-7.71, -5.78, 6.115], [-5.783, -5.803, 7.471], [-1.922, -5.757, 7.481], [-5.783, -1.888, 7.49], [-9.631, -9.666, 7.496], [-5.784, -9.651, 7.512], [-1.928, -1.916, 7.521], [-5.788, -3.844, 8.769], [-9.618, -7.714, 8.784], [-5.793, -7.721, 8.848], [-1.924, -3.842, 8.871], [-1.936, -0.002, 8.928], [-5.779, -0.0, 8.938], [-3.806, -7.713, 10.134], [-3.921, -3.846, 10.158], [-7.643, -3.863, 10.179], [-7.752, -7.712, 10.194], [-0.017, -0.003, 10.317], [-7.697, -11.55, 10.337], [-3.877, -5.79, 11.46], [-7.715, -5.778, 11.537], [-3.854, -9.561, 11.609], [-3.868, -1.989, 11.651], [-7.708, -1.991, 11.653], [-7.735, -9.573, 11.683], [-1.938, -2.843, 12.732], [-5.762, -6.341, 12.762], [-1.994, -5.342, 12.798], [-5.769, -8.838, 12.795], [-5.785, -2.166, 13.04], [-9.692, -9.379, 13.057], [-5.609, -4.32, 14.659], [-9.381, -7.214, 14.701], [-9.5, -11.51, 14.722], [-5.46, -9.584, 15.311], [-1.657, -2.345, 15.308], [-7.941, -4.606, 16.31], [-3.987, -7.391, 16.479], [-0.184, -0.215, 16.581], [-8.0, -9.772, 16.66], [-4.125, -2.71, 16.716], [-3.03, -0.109, 18.529], [-10.64, -9.273, 18.484], [-6.826, -7.159, 18.455], [-3.049, -4.807, 18.45], [-6.881, -2.698, 18.585], [-5.542, -4.971, 19.971], [-1.755, -2.816, 20.154], [-5.568, -0.462, 20.165], [-5.652, -9.373, 19.977], [-9.28, -7.336, 20.184], [-0.351, -0.19, 22.046], [-8.025, -9.38, 22.005], [-4.132, -7.151, 21.999], [-8.289, -4.653, 22.081], [-4.34, -2.483, 22.023], [-3.03, -4.993, 23.571], [-7.076, -2.406, 23.657], [-3.155, -0.453, 23.703], [-10.875, -9.477, 23.558], [-6.833, -7.372, 23.719]]}, "structure_relaxed_in_r2scan": {"lattice_angstrom": [[-7.707, 0.0, 0.0], [-3.854, -11.561, 0.0], [-3.138, -1.423, 40.684]], "species": ["Sb", "Sb", "Sb", "Sb", "Sb", "Sb", "Sb", "Sb", "Sb", "Sb", "Ga", "Ga", "Ga", "Ga", "Ga", "Ga", "P", "P", "P", "P", "P", "P", "Ga", "Ga", "Ga", "Ga", "Ga", "Ga", "P", "P", "P", "P", "P", "P", "Ga", "Ga", "Ga", "Ga", "Ga", "Ga", "P", "P", "P", "P", "P", "P", "Ga", "Ga", "Ga", "Ga", "Ga", "Ga", "P", "P", "P", "P", "P", "P", "Ga", "Ga", "Ga", "Ga", "Ga", "Ga", "P", "P", "P", "P", "P", "P", "Ga", "Ga", "Ga", "Ga", "Ga", "Ga", "P", "P", "P", "P", "P", "P", "Ga", "Ga", "Ga", "Ga", "Ga", "Ga", "P", "P", "P", "P", "P", "P", "Ga", "Ga", "Ga", "Ga", "Ga", "Ga", "P", "P", "P", "P", "P", "P", "Ga", "Ga", "Ga", "Ga", "Ga", "Ga", "P", "P", "P", "P", "P", "P", "Ga", "Ga", "Ga", "Ga", "Ga", "Ga", "Sb", "Sb", "Sb", "Sb", "Sb", "Sb", "Sb", "Sb", "Sb", "Sb", "Sb", "Sb", "Sb", "Sb", "Sb", "Sb", "Sb", "Sb", "Sb", "Sb", "Sb", "Sb", "Sb", "Sb", "Sb", "Sb", "Sb", "Sb", "Sb", "Sb"], "cartesian_positions_angstrom": [[-10.356, -8.188, -15.511], [-6.199, -5.747, -15.15], [-6.591, -1.19, -15.127], [-6.438, -10.237, -15.066], [-1.93, -3.958, -13.453], [-5.654, -8.017, -13.402], [-9.646, -10.784, -13.27], [-5.703, -3.572, -13.372], [-1.92, -0.771, -13.236], [-9.544, -6.883, -13.143], [-7.706, -3.849, -11.671], [-11.554, -11.524, -11.617], [-3.887, -0.081, -11.641], [-7.593, -7.744, -11.612], [-3.761, -3.887, -11.592], [-3.741, -7.708, -11.548], [-7.684, -1.93, -10.262], [-7.702, -9.678, -10.263], [-7.646, -5.776, -10.267], [-3.875, -9.631, -10.201], [-3.898, -1.966, -10.219], [-3.905, -5.782, -10.203], [-1.924, -1.92, -8.904], [-9.613, -5.792, -8.906], [-9.626, -9.65, -8.869], [-5.803, -9.612, -8.847], [-5.803, -1.955, -8.846], [-5.795, -5.766, -8.815], [-1.921, -3.857, -7.53], [-9.627, -7.71, -7.516], [-5.782, -11.563, -7.513], [-5.779, -0.011, -7.501], [-5.792, -7.701, -7.477], [-5.79, -3.852, -7.462], [-7.717, -7.707, -6.126], [-7.724, -3.854, -6.128], [-3.847, -7.708, -6.138], [-3.841, -3.855, -6.138], [-3.851, -0.002, -6.137], [-7.71, 0.001, -6.139], [-7.708, -5.781, -4.769], [-7.708, -1.927, -4.769], [-3.854, -5.781, -4.769], [-3.854, -1.927, -4.769], [-7.708, -9.634, -4.769], [-3.854, -9.634, -4.769], [-5.781, -9.634, -3.406], [-5.781, -5.781, -3.406], [-9.634, -9.634, -3.406], [-1.927, -5.781, -3.406], [-1.927, -1.927, -3.406], [-5.781, -1.927, -3.406], [-5.781, -7.708, -2.044], [-5.781, -3.854, -2.044], [-9.634, -7.708, -2.044], [-1.927, -3.854, -2.044], [-1.927, 0.0, -2.044], [-5.781, 0.0, -2.044], [-3.854, -11.561, -0.681], [-3.854, -7.708, -0.681], [-7.708, -11.561, -0.681], [-7.708, -7.708, -0.681], [-7.708, -3.854, -0.681], [-3.854, -3.854, -0.681], [-3.854, -9.634, 0.681], [-3.854, -5.781, 0.681], [-7.708, -9.634, 0.681], [-7.708, -5.781, 0.681], [-7.708, -1.927, 0.681], [-3.854, -1.927, 0.681], [-5.781, -1.927, 2.044], [-9.634, -9.634, 2.044], [-1.927, -1.927, 2.044], [-5.781, -9.634, 2.044], [-5.781, -5.781, 2.044], [-9.634, -5.781, 2.044], [-5.781, 0.0, 3.406], [-9.634, -7.708, 3.406], [-1.927, 0.0, 3.406], [-5.781, -7.708, 3.406], [-5.781, -3.854, 3.406], [-1.927, -3.854, 3.406], [-3.854, -3.854, 4.769], [-7.708, -11.561, 4.769], [-7.708, -3.854, 4.769], [-3.854, -11.561, 4.769], [-3.854, -7.708, 4.769], [-7.708, -7.708, 4.769], [-3.824, -1.911, 6.141], [-7.684, -9.647, 6.132], [-7.694, -1.909, 6.135], [-3.832, -9.643, 6.14], [-3.826, -5.775, 6.125], [-7.689, -5.774, 6.117], [-5.758, -5.784, 7.466], [-1.894, -5.737, 7.487], [-5.759, -1.868, 7.487], [-9.602, -9.657, 7.498], [-5.759, -9.643, 7.505], [-1.896, -1.902, 7.524], [-5.757, -3.821, 8.769], [-9.566, -7.695, 8.784], [-5.747, -7.704, 8.83], [-1.884, -3.822, 8.884], [-1.878, 0.018, 8.929], [-5.734, 0.016, 8.944], [-3.762, -7.697, 10.114], [-3.889, -3.81, 10.159], [-7.596, -3.821, 10.201], [-7.686, -7.685, 10.188], [0.04, 0.034, 10.334], [-7.639, -11.538, 10.329], [-3.839, -5.768, 11.428], [-7.652, -5.753, 11.539], [-3.74, -9.507, 11.617], [-3.815, -1.959, 11.658], [-7.641, -1.941, 11.679], [-7.602, -9.55, 11.649], [-1.881, -2.792, 12.739], [-5.691, -6.344, 12.754], [-1.952, -5.297, 12.736], [-5.66, -8.85, 12.832], [-5.71, -2.04, 13.079], [-9.514, -9.395, 13.018], [-5.658, -4.294, 14.609], [-9.457, -7.082, 14.706], [-9.762, -11.404, 14.753], [-5.437, -9.74, 15.329], [-1.773, -2.538, 15.38], [-7.97, -4.874, 16.272], [-4.071, -7.547, 16.561], [-0.538, -0.476, 16.939], [-8.122, -9.873, 16.581], [-4.33, -2.844, 16.756], [-3.068, -0.114, 18.513], [-10.652, -9.422, 18.488], [-6.75, -7.218, 18.422], [-3.177, -4.84, 18.522], [-7.033, -2.752, 18.721], [-5.653, -5.139, 20.062], [-2.106, -2.774, 20.276], [-5.842, -0.646, 20.307], [-5.747, -9.499, 20.069], [-9.365, -7.443, 20.12], [-0.499, -0.262, 22.045], [-8.105, -9.362, 21.978], [-4.123, -7.216, 21.922], [-8.548, -4.655, 22.128], [-4.507, -2.572, 22.106], [-3.258, -5.111, 23.65], [-7.413, -2.541, 23.779], [-3.418, -0.51, 23.837], [-11.028, -9.598, 23.618], [-6.955, -7.368, 23.747]]}}], "notes_on_the_results": {"notes": ["the search could add or remove atoms at the chemical potentials given, as if from a reservoir, and the interface energy includes what that gained; had the two crystals been their only source, with pure elements left over, the same cells would give 0.96 J/m², or less if those elements reacted in turn"]}, "run_times": ["structure search with the learned potential PET-MAD, 7 runs (121 to 186 atoms): 388 to 785 s each on 16 vCPUs (AMD EPYC, Intel Xeon).", "r²SCAN relaxation in our DFT code, 3 runs (121 to 172 atoms): 115 to 632 s each on 16 vCPUs (AMD EPYC, Intel Xeon).", "r²SCAN single point in our DFT code (172 atoms): 388 s on 60 vCPUs (Intel Xeon).", "r²SCAN single point in our DFT code, 2 runs (121 to 154 atoms): 167 to 445 s each on 16 vCPUs (AMD EPYC, Intel Xeon).", "r²SCAN relaxation in our DFT code (186 atoms): 322 s on 60 vCPUs (AMD EPYC).", "r²SCAN single point in our DFT code (186 atoms): 457 s on 60 vCPUs (Intel Xeon)."]}